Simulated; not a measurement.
{"formula": "La3EuZr4O14", "space_group": "R-3m", "property": "refractive index and optical absorption", "method": {"name": "r²SCAN by independent particles, moved to HSE06's gap, without excitons, local fields, phonons or spin–orbit coupling", "program": "dft", "known_error": "We have no test on magnets, and in our tests on 54 other crystals with direct gaps over 1.2 eV, it missed the refractive index measured below the gap by 3% on average."}, "notes": ["Spin–orbit coupling, which is left out, splits a partly filled f shell, and may change the gap and this spectrum markedly.", "The onsets share the error of HSE06's gap. We have no test on trivalent europium, whose empty 4f level may set the gap, and in our tests on three chalcogenides of divalent europium, whose gaps start from 4f levels, HSE06 was 1 to 1.5 eV narrower than the measured gap.", "The remaining notes are on the crystal's structure and ground state.", "r²SCAN puts Eu's filled 4f levels too high, which narrows the gap of a compound of divalent Eu or closes it, and its volume can be 5% too small. It also binds trivalent Eu too weakly, by about 0.6 eV for each Eu atom beyond its usual error, in our test against measurement.", "Beside the open 4f shell of trivalent Ce, Eu or Yb, the gap in r²SCAN usually opens at the 4f levels, and was 4 to 8 times too narrow in our tests on five oxides.", "r²SCAN can choose the wrong magnetic order, or give one to a crystal that really has none."], "caution": "Some of these results are doubtful; see the notes after them.", "values": {"refractive_index_at_long_wavelengths": 1.97, "electronic_permittivity": 3.89, "refractive_index_at_589_nm": 2.01, "refractive_index_at_589_nm_by_polarisation": {"across c": 2.01, "along c": 2.0}, "birefringence_at_long_wavelengths": 0.008, "birefringence_at_589_nm": 0.015, "abbe_number": 35, "onset_of_direct_absorption_at_1_per_μm_eV": 3.09, "onset_above_band_gap_eV": 0.06, "onset_of_direct_absorption_at_10_per_μm_eV": 7.47, "direct_absorption_at_589_nm_per_μm": 0, "efficiency_of_an_ideal_solar_cell_0.5_μm_thick_by_direct_absorption_percent": 2.5}, "structure": {"cell": {"a": 7.615, "c": 18.628}, "sites": [["La", "9d", 0.5, 0, 0.5], ["Eu", "3a", 0, 0, 0], ["Zr", "3b", 0, 0, 0.5], ["Zr", "9e", 0.5, 0, 0], ["O", "6c", 0, 0, 0.1211], ["O", "18h", 0.1384, 0.8616, 0.4442], ["O", "18h", 0.139, 0.861, 0.6938]], "relaxed_in": "r²SCAN", "starting_structure": "a guess, made by putting other elements into another crystal's structure, and relaxing or resizing it with learned potentials"}, "ground_state": {"method": "r²SCAN", "program": "dft", "energy_above_hull_meV_per_atom": 1, "magnetic_order": "ferromagnetic", "kind_of_order_is_decided_in_this_method": false}, "notes_on_the_results": {"notes": ["Every transition is moved up by 2.28 eV, which makes the least direct gap 3.06 eV, as in HSE06. The band gap in HSE06 is 3.02 eV, and without phonons nothing is absorbed between the two.", "The transition across r²SCAN's least direct gap, at Γ, is forbidden or nearly so: its Kane energy 2|p|²/m is under 0.01 eV. No transition at that point up to 3.0 eV higher has a mean Kane energy of 1 eV.", "Some polarisation reaches 1 per μm at 3.08 eV, but from 3.20 to 3.41 eV none does, and only at 3.47 eV do they all. By axis, it is first reached at 3.08 eV across c and 3.47 eV along c. In between, the strongest absorption falls back to 0.28 per μm, at 3.24 eV.", "Up to 10 eV, the mean ε₂, smoothed by 0.1 eV, has peaks of 0.44 at 3.8 eV, 0.23 at 6.1 eV and 6.6 at 8.5 eV.", "Sunlight (AM1.5G) offers 1.7 mA/cm² above the band gap of 3.02 eV, of which a film 500 nm thick on a mirror, with no reflection at its front, absorbs 1.0. With only the radiative loss of a perfect absorber with that gap, a film's efficiency would be 2.5%. That is as uncertain as the absorption near the edge.", "The shift exceeds the gap that it corrects, so the strength of the absorption near the edge is uncertain. Where that absorption is strong, the index is uncertain too, even at long wavelengths. In a magnet one shift for all transitions is crude, and those within an ion's own shell, which colour many such crystals, are missing. r²SCAN misplaces the f levels of La and Eu, so the transitions from or to them are unreliable.", "A weaker band lies below the main absorption, and the onset at 1 per μm may be either's.", "The remaining notes are on the crystal's structure and ground state.", "Its Eu has a moment of about 6 μB, which marks it as trivalent, or nearly so. The real trivalent ion has no moment in its ground state, since its orbital moment, which is left out here, cancels its spin. r²SCAN also puts its one empty majority-spin 4f level at or just above the Fermi level, which closes any real gap or makes it far too narrow.", "The magnetic order is undecided, since the lowest states are too close to rank with confidence. The spins lie 7.6 Å or more apart and hardly couple, so they would be paramagnetic at all but the lowest temperatures.", "The gap depends on the order: in r²SCAN and on the same k-points, another state, with opposed spins and no net moment, has a gap that is 0.07 eV wider."]}, "run_times": {"this_property": ["HSE06 single point with band energies (22 atoms, 3×3×3 k-mesh, bands at 3 k-points, spin-polarised): 68 s on 16 vCPUs (AMD EPYC).", "r²SCAN single point with independent-particle optics (22 atoms, 128 k-points, 229 bands, k·p interpolation between the k-points, spin-polarised): 70 s on 16 vCPUs (Intel Xeon).", "r²SCAN single point with independent-particle optics (22 atoms, 128 k-points, 1 k-point for the optics, 97 empty bands, spin-polarised): 61 s on 16 vCPUs (Intel Xeon).", "Together these used 53 vCPU-minutes."]}}